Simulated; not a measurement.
{"formula": "Bi7Ta3O18", "space_group": "P1", "property": "point defect", "of": {"defect": "W on Ta's site", "site": ["Ta", "1a", 0.828, 0.6462, 0.7936]}, "method": {"name": "HSE06 supercell at one k-point, with the atoms held where r²SCAN left them after a search in PBEsol, and corrected for its size", "program": "VASP 6.6.1, with our DFT code for the band gap and the permittivities, and pydefect 0.10.1 for the correction", "known_error": "Twenty donors' levels were 0.13 eV from measured ones on average, but the eight deeper than 0.1 eV were 0.3 off and the worst 1.2."}, "notes": ["Only the nearest neighbours are listed, so longer bonds may be left out.", "The remaining notes are on the crystal's structure and ground state.", "With spin–orbit coupling a gap in r²SCAN is usually too narrow, so it needn't be nearer the real one than the gap without."], "caution": "Some of these results are doubtful; see the notes after them.", "structure": {"cell": {"a": 6.655, "b": 7.613, "c": 16.687, "alpha": 103.15, "beta": 94.23, "gamma": 90.06}, "sites": [["Bi", "1a", 0, 0, 0], ["Bi", "1a", 0.0025, 0.4811, 0.9764], ["Bi", "1a", 0.132, 0.0336, 0.5845], ["Bi", "1a", 0.1297, 0.5413, 0.6197], ["Bi", "1a", 0.2998, 0.9045, 0.7992], ["Bi", "1a", 0.3573, 0.3889, 0.7959], ["Bi", "1a", 0.4681, 0.7556, 0.016], ["Bi", "1a", 0.4751, 0.2534, 0.0173], ["Bi", "1a", 0.6162, 0.8046, 0.616], ["Bi", "1a", 0.6292, 0.2927, 0.5884], ["Bi", "1a", 0.669, 0.0984, 0.2009], ["Bi", "1a", 0.7206, 0.5939, 0.1897], ["Bi", "1a", 0.9013, 0.7033, 0.4116], ["Bi", "1a", 0.9587, 0.2159, 0.4048], ["Ta", "1a", 0.1915, 0.8427, 0.188], ["Ta", "1a", 0.1952, 0.341, 0.1902], ["Ta", "1a", 0.418, 0.4611, 0.4167], ["Ta", "1a", 0.4237, 0.9566, 0.4119], ["Ta", "1a", 0.828, 0.6462, 0.7936], ["Ta", "1a", 0.8334, 0.1417, 0.7908], ["O", "1a", 0.1228, 0.579, 0.7598], ["O", "1a", 0.1276, 0.1781, 0.7781], ["O", "1a", 0.1179, 0.505, 0.434], ["O", "1a", 0.1239, 0.9272, 0.4443], ["O", "1a", 0.1348, 0.5978, 0.2007], ["O", "1a", 0.1625, 0.3143, 0.0606], ["O", "1a", 0.1655, 0.739, 0.0616], ["O", "1a", 0.2421, 0.0777, 0.1605], ["O", "1a", 0.2882, 0.8222, 0.6656], ["O", "1a", 0.303, 0.9275, 0.2993], ["O", "1a", 0.3086, 0.9812, 0.9652], ["O", "1a", 0.3179, 0.3677, 0.2978], ["O", "1a", 0.316, 0.4717, 0.9347], ["O", "1a", 0.333, 0.3243, 0.6473], ["O", "1a", 0.3575, 0.2192, 0.4375], ["O", "1a", 0.4568, 0.9779, 0.5372], ["O", "1a", 0.4601, 0.563, 0.5369], ["O", "1a", 0.4711, 0.6983, 0.3952], ["O", "1a", 0.4912, 0.3664, 0.156], ["O", "1a", 0.4913, 0.7872, 0.1577], ["O", "1a", 0.5472, 0.1005, 0.8026], ["O", "1a", 0.553, 0.7032, 0.8035], ["O", "1a", 0.6449, 0.0378, 0.0725], ["O", "1a", 0.6947, 0.0068, 0.4012], ["O", "1a", 0.6992, 0.4034, 0.4058], ["O", "1a", 0.7378, 0.5294, 0.0644], ["O", "1a", 0.7766, 0.5397, 0.6687], ["O", "1a", 0.7744, 0.1382, 0.6723], ["O", "1a", 0.798, 0.41, 0.8208], ["O", "1a", 0.8812, 0.7813, 0.5385], ["O", "1a", 0.8872, 0.8817, 0.764], ["O", "1a", 0.9038, 0.1604, 0.912], ["O", "1a", 0.9113, 0.8939, 0.197], ["O", "1a", 0.9153, 0.2987, 0.2016], ["O", "1a", 0.9311, 0.7474, 0.9066], ["O", "1a", 0.9693, 0.2572, 0.533]], "relaxed_in": "r²SCAN", "starting_structure": "a measured one from the Crystallography Open Database"}, "values": {"host_band_gap_eV": 3.66, "stable_charges": [1, 0, -1], "transition_levels": [{"charges": "+1/0", "above_valence_band_eV": 2.81, "below_conduction_band_eV": 0.86}, {"charges": "0/-1", "above_valence_band_eV": 3.43, "below_conduction_band_eV": 0.23}]}, "ground_state": {"method": "r²SCAN", "program": "our DFT code", "energy_above_hull_meV_per_atom": 3, "magnetic_order": "none"}, "notes_on_the_results": {"notes": ["Charges from +1 to −1 were calculated, in a supercell of 112 atoms whose images lie 10.1 Å apart. There, at one mean-value k-point, away from Γ, VASP relaxed twelve defect structures with PBEsol, and then, with r²SCAN, the best at each charge that the defect held. A relaxation stops, often at its first step in the second functional, once it is predicted to gain under 4 meV more in the first or 8 meV in the second, and that gain is counted. One that runs out of steps may have up to 50 meV left. The size correction (after Kumagai and Oba) uses a static permittivity of 36 to 100 by axis. Of three sites it is on the one that is lowest at a charge of +1, by 0.15 and 0.31 eV in PBEsol. Its other charges were started only there, and on another site its levels may differ. Of the six sites that Ta has, only three were calculated.", "VASP then ran HSE06 on four of the defect's structures and on the perfect cell, with the atoms held. Those are the states that were stable in r²SCAN or might become so, and the hybrid hasn't tested any other charge. The valence-band top is the perfect cell's highest level, moved by r²SCAN's step from its k-point to the true top, and the gap of 3.7 eV is HSE06's by our DFT code. These values leave out spin–orbit coupling, which narrows the ground state's gap by 0.33 eV.", "As the Fermi level rises through the gap, the defect's charge goes from +1 to 0, then −1. (+1/0) lies 2.81 eV above the valence-band top and 0.86 eV below the conduction-band bottom. (0/−1) lies 3.43 eV above the valence-band top and 0.23 eV below the conduction-band bottom.", "Counting from the valence-band top, the study from r²SCAN's energies, in the same gap, has (+1/0) at 2.73 eV; (0/−1) unsettled at 3.40 eV. That study's energy at a charge of 0 isn't plain r²SCAN's, whose self-interaction tends to spread a carrier. The trapped electron's energy is taken from its orbital, as calculated in the same structure without that carrier.", "At a charge of +1, it has 6 O at 1.83 to 2.04 Å, where Ta had 6 O at 1.89 to 2.11 Å. At a charge of 0, with one unpaired electron and 80% of the atoms' spin on one W, it has 6 O at 1.81 to 2.09 Å, where Ta had 6 O at 1.89 to 2.11 Å. At a charge of −1, it has 6 O at 1.83 to 2.08 Å, where Ta had 6 O at 1.89 to 2.11 Å.", "With self-interaction taken out, the study in r²SCAN traps an electron 0.93 eV from the conduction-band bottom, at a charge of 0. Methods can differ by half an eV or more on such a carrier, even on one structure.", "Where W has a partly filled d or f shell, its levels are less sure, since its structures and spins are r²SCAN's, and a hybrid too can misplace such a shell. At a charge of −1 the extra electrons spread widely from each of the search's usual starting structures that settled in PBEsol, whose conduction band lies too low. So four distorted starting structures were relaxed again at a k-point where that band lies 0.19 eV higher. The lowest structure that kept those electrons localised was relaxed in r²SCAN at the usual k-point, and kept them there too.", "In the study in r²SCAN, the last electron at a charge of −1 is bound hardly more deeply, if at all, than one that traps itself in the perfect crystal, which gains 0.36 eV with its self-interaction avoided. So it may belong or pass to the host, and that charge may not be stable. In such a compound of Bi and Ta, HSE06's gap may be too wide as well as too narrow, and the levels' depths err with it.", "The remaining notes are on the crystal's structure and ground state.", "The ground state's band edges weren't searched for again with spin–orbit coupling, so its gap with that may be too wide.", "Without spin–orbit coupling, a wide gap in r²SCAN of an oxide of Bi is typically within about 10% of the measured edge of absorption."]}, "run_times": {"this_property": ["Our DFT code, r²SCAN single point (56 atoms, 12 k-points): 28 s on 16 vCPUs (AMD EPYC).", "Our DFT code, HSE06 single point with band energies (56 atoms, 9 k-points, bands at 3 k-points): 6.4 min on 32 vCPUs (AMD EPYC).", "Our DFT code, r²SCAN single point with band energies (56 atoms, 32 k-points, bands at 4 k-points): 45 s on 16 vCPUs (AMD EPYC).", "Our DFT code, r²SCAN DFPT Γ-point phonons, permittivity and Born charges with their ground state (56 atoms, 12 k-points, further k-points of its own for the field's response): 12 min on 16 vCPUs (AMD EPYC).", "pydefect, finite-size charge corrections, 21 runs: 2 to 9 s each on 4 vCPUs, summing to 82 s.", "Its runs, timed or not, include those on the perfect crystal, and the semilocal search for the defect's structures."]}}